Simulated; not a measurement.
{"material": "amorphous Sb₃₈Ge₂₉Se₃₃", "family": "infrared chalcogenide glasses", "design": {"base": "Se", "second": "Ge", "second_percent": 29, "third": "Sb", "third_percent": 38, "fourth": null, "fourth_percent": 0}, "nominal_atomic_percent": {"Ge": 29.0, "Sb": 38.0, "Se": 33.0}, "method": "One cell of this glass, which learned potentials quenched from the melt and DFT then relaxed. One cell's values scatter about the glass's. The melts were cooled under a load, which was chosen to bring six trial glasses near their measured densities. So fast a quench leaves more disorder than a real glass has, and the composition may really crystallise or unmix. The cells were relaxed in r²SCAN+rVV10 at one k-point, without spin, first by VASP and then more tightly by our DFT code, which moved this cell's atoms by up to 0.97 Å. The density, the neighbours, the spectrum and HSE06's levels are our DFT code's, of the cells as it left them. The moduli, the formation energy and any dielectric constant are VASP's, of the cells as VASP had left them. A cell counts as relaxed if no force is over 0.15 eV/Å. A learned potential proposes how the ions follow a strain or a field, and directions in which it slides are pinned. That can leave one cell's modulus a fifth too high. The moduli are Voigt's averages, an upper bound. Neighbours are counted within 0.4 Å of the sum of their covalent radii but not across four-membered rings, and their means are over the atoms. The mean bond length averages each kind of bond's median. The formation energy is from the elements' crystals and molecules, whose runs had their own cutoff and k-meshes, with no correction. The electrons' responses are plain r²SCAN's. The spectrum is our DFT code's, of independent electrons on a 2×2×2 mesh, with the empty bands raised by HSE06's shift. Tauc's line is fitted where α is 100,000 to 400,000 per cm. The index is at 1550 nm, from that spectrum alone. The index leaves out the defects' absorption, below the Tauc gap or under 0.25 eV in r²SCAN. A nearly gapless cell's index can be a fifth from the others'. In plain r²SCAN this cell's gap is 0.67 eV at Γ, but 0.42 eV on the spectrum's mesh, so a gap at Γ overstates its band gap.", "check_against_measurements": {"summary": "Against measurements on chalcogenide films and glasses, this method's mean error, and its root-mean-square error in a change, were: density 3% low and 4% (32 cases, and 1 with no value); Young's modulus 14% low and 20% (32 cases); index 7% high and 11% (18 cases); dielectric constant κ 4% high and 24% (8 cases, and 2 with no value); Tauc gap 22% low and 29% (27 cases). Over amorphous materials of all sorts, they were 1% high and 2% for 50 bond lengths, and 1% high and 13% for 53 coordination numbers. Between like materials the Tauc gap did no better than predicting no change. There were too few cases to judge dielectric constant κ. No formation energy or thermal conductivity was compared. The check didn't have our DFT code's relaxation, spectra and levels, so the errors with those are untested.", "properties": {"density": {"bar": "met", "least_change_taken_as_resolved": "10%"}, "Young's modulus": {"bar": "missed, with an error in a change of 20%, against a bar of 13% and 44% for predicting no change", "least_change_taken_as_resolved": "22%"}, "refractive index": {"bar": "missed, with an error in a change of 11%, against a bar of 3.5% and 22% for predicting no change", "least_change_taken_as_resolved": "13%"}, "mean bond length": {"bar": "missed, with an error in a change of 2.7% among films, against a bar of 2% and 22% for predicting no change", "least_change_taken_as_resolved": "4%"}, "mean coordination number": {"bar": "missed, with an error in a change of 13% (15% among films), against a bar of 10% and 69% for predicting no change", "least_change_taken_as_resolved": "17%"}}, "failed": {"Tauc gap, between like materials": "an error in a change of 29%, against a bar of 9% and 24% for predicting no change"}}, "atoms_in_the_cell": {"Ge": 29, "Sb": 38, "Se": 33}, "density_g_per_cm3": 5.256, "youngs_modulus_gpa": null, "mean_coordination": 3.1, "mean_bond_length_angstrom": 2.622, "formation_energy_ev_per_atom": -0.019, "refractive_index": 4.445, "tauc_gap_ev": 0.674, "bulk_modulus_gpa": null, "shear_modulus_gpa": null, "hse06_gap_between_levels_at_gamma_ev": 0.91, "failures": ["It gave no response to a field. The electrons didn't reach self-consistency."], "structure_from_the_learned_potential": {"cubic_cell_side_angstrom": 14.23, "positions_angstrom": {"Ge": [[2.489, 1.133, 12.982], [6.15, 9.202, 13.963], [7.845, 13.695, 8.927], [13.727, 7.602, 5.057], [13.185, 7.831, 11.543], [10.243, 4.935, 11.465], [5.66, 1.681, 7.856], [11.385, 7.587, 4.201], [1.688, 6.518, 4.472], [13.454, 8.21, 1.317], [3.698, 5.766, 12.355], [3.354, 0.296, 0.894], [0.473, 1.0, 4.1], [7.171, 7.186, 6.61], [1.123, 6.906, 0.357], [9.474, 6.645, 5.561], [3.631, 4.749, 10.002], [3.534, 2.163, 2.465], [1.457, 3.329, 1.887], [1.268, 3.965, 7.278], [6.797, 1.417, 13.775], [3.806, 2.435, 9.26], [8.983, 10.246, 6.415], [9.366, 0.278, 5.805], [0.905, 2.932, 13.743], [7.375, 5.193, 12.962], [9.158, 13.284, 2.093], [6.951, 0.029, 2.503], [7.461, 2.303, 1.826]], "Sb": [[5.653, 13.324, 0.396], [0.129, 1.781, 10.332], [6.797, 14.066, 5.148], [7.709, 7.086, 0.565], [13.704, 12.327, 6.069], [3.58, 12.634, 4.233], [8.769, 0.799, 12.074], [3.836, 9.861, 9.389], [12.696, 5.666, 8.832], [1.779, 10.561, 12.758], [8.172, 8.539, 10.491], [7.968, 5.701, 10.348], [3.096, 7.927, 7.393], [9.514, 8.491, 13.081], [9.866, 12.625, 7.616], [12.295, 0.105, 9.14], [1.964, 12.446, 1.829], [11.64, 9.308, 7.904], [5.373, 7.98, 10.991], [5.462, 4.039, 2.23], [4.62, 1.059, 11.344], [0.045, 9.715, 3.495], [10.824, 0.469, 3.615], [5.473, 13.196, 7.793], [5.212, 6.371, 8.556], [8.427, 4.123, 5.121], [1.727, 1.378, 7.986], [5.217, 3.732, 13.583], [9.901, 2.556, 7.022], [7.964, 2.169, 9.096], [3.498, 12.965, 10.096], [12.802, 13.908, 13.498], [7.945, 9.408, 3.028], [9.826, 3.108, 2.768], [9.804, 10.795, 1.303], [3.041, 1.184, 4.858], [4.648, 9.268, 5.387], [0.915, 13.668, 11.75]], "Se": [[9.964, 0.34, 0.153], [8.066, 10.823, 13.548], [11.519, 9.971, 4.077], [8.085, 11.54, 4.554], [11.541, 3.612, 9.989], [2.846, 4.697, 5.574], [11.547, 6.376, 12.804], [5.8, 7.054, 4.638], [5.68, 10.055, 1.998], [2.731, 8.498, 3.551], [7.624, 12.852, 11.117], [13.064, 9.492, 13.561], [11.667, 6.736, 1.968], [10.446, 6.827, 7.822], [9.295, 3.71, 13.288], [4.218, 11.513, 12.194], [11.573, 9.408, 10.464], [13.237, 4.428, 6.611], [13.945, 13.502, 2.596], [1.46, 5.41, 9.182], [13.365, 0.691, 6.072], [1.058, 5.204, 12.768], [13.843, 3.099, 3.347], [6.783, 9.526, 7.401], [2.071, 11.884, 6.207], [11.428, 13.299, 11.348], [2.862, 8.419, 14.012], [13.729, 12.185, 8.653], [5.846, 2.361, 5.562], [2.217, 5.6, 2.123], [1.483, 9.499, 10.414], [14.06, 8.378, 7.315], [12.829, 2.308, 13.675]]}}, "structure_relaxed_by_dft": {"cubic_cell_side_angstrom": 14.342, "positions_angstrom": {"Ge": [[2.419, 1.102, 13.049], [6.181, 9.457, 13.99], [7.905, 13.83, 8.963], [14.025, 7.713, 5.268], [13.264, 7.799, 11.584], [10.314, 4.977, 11.545], [5.629, 1.669, 7.911], [11.709, 7.596, 4.268], [2.069, 6.967, 5.525], [13.763, 8.136, 1.354], [3.589, 5.734, 12.464], [3.347, 0.263, 0.827], [0.438, 0.976, 4.032], [7.347, 7.006, 6.727], [1.246, 6.791, 0.42], [9.652, 6.795, 5.495], [3.513, 4.796, 10.09], [3.514, 2.122, 2.407], [1.479, 3.395, 1.855], [1.189, 3.963, 7.311], [6.844, 1.517, 13.908], [3.723, 2.476, 9.278], [9.055, 10.325, 6.377], [9.321, 0.301, 5.75], [0.892, 2.955, 13.836], [7.35, 5.268, 12.909], [9.168, 13.405, 2.079], [6.98, 0.048, 2.485], [7.517, 2.33, 1.839]], "Sb": [[5.704, 13.517, 0.318], [0.062, 1.773, 10.417], [6.696, 14.276, 5.14], [7.612, 7.157, 0.408], [13.779, 12.442, 6.093], [3.555, 12.753, 4.291], [8.759, 0.845, 12.152], [4.041, 10.056, 10.03], [12.736, 5.743, 8.899], [1.669, 10.436, 13.052], [8.312, 8.62, 10.669], [8.114, 5.805, 10.314], [3.222, 8.214, 7.615], [9.609, 8.56, 13.282], [9.882, 12.755, 7.544], [12.309, 0.145, 9.204], [2.046, 12.483, 1.839], [11.665, 9.478, 8.033], [5.516, 7.862, 11.216], [5.444, 4.005, 2.199], [4.561, 1.191, 11.429], [0.259, 9.66, 3.473], [10.84, 0.477, 3.598], [5.536, 13.24, 7.879], [5.139, 6.381, 8.671], [8.619, 4.259, 5.044], [1.622, 1.4, 8.06], [5.234, 3.74, 13.64], [9.888, 2.587, 7.004], [7.964, 2.219, 9.11], [3.526, 13.247, 10.1], [12.924, 14.091, 13.532], [7.994, 9.479, 2.984], [9.949, 3.114, 2.722], [9.881, 10.94, 1.321], [3.01, 1.191, 4.819], [4.907, 9.371, 5.578], [0.886, 13.727, 11.769]], "Se": [[9.999, 0.135, 0.014], [8.23, 10.968, 13.624], [11.804, 9.97, 4.071], [7.909, 11.509, 4.599], [11.626, 3.672, 10.054], [2.729, 4.628, 5.592], [11.6, 6.409, 12.911], [5.878, 7.103, 4.792], [5.749, 10.199, 1.947], [2.896, 8.371, 3.755], [7.679, 12.993, 11.164], [13.35, 9.452, 13.648], [11.966, 6.72, 2.031], [10.579, 6.963, 7.809], [9.29, 3.754, 13.318], [4.277, 11.618, 12.195], [11.655, 9.442, 10.599], [13.284, 4.581, 6.654], [14.123, 13.504, 2.535], [1.394, 5.485, 9.154], [13.428, 0.707, 6.014], [0.992, 5.226, 12.845], [13.928, 3.065, 3.255], [7.007, 9.367, 7.576], [2.034, 11.995, 6.25], [11.493, 13.452, 11.413], [2.936, 8.396, 14.207], [13.744, 12.344, 8.681], [5.851, 2.408, 5.615], [2.27, 5.603, 2.172], [1.584, 9.42, 10.653], [14.093, 8.784, 7.436], [12.923, 2.367, 13.684]]}}, "structure_as_vasp_had_left_it": {"cubic_cell_side_angstrom": 14.344, "positions_angstrom": {"Ge": [[2.47, 1.117, 13.092], [6.174, 9.392, 14.036], [7.923, 13.818, 9.011], [13.902, 7.695, 5.105], [13.289, 7.847, 11.611], [10.296, 4.991, 11.533], [5.649, 1.649, 7.958], [11.576, 7.546, 4.209], [1.808, 6.639, 4.65], [13.606, 8.247, 1.284], [3.649, 5.823, 12.514], [3.381, 0.281, 0.878], [0.474, 0.985, 4.094], [7.297, 7.024, 6.753], [1.199, 6.963, 0.453], [9.575, 6.763, 5.529], [3.514, 4.751, 10.175], [3.556, 2.146, 2.466], [1.478, 3.379, 1.924], [1.212, 3.997, 7.356], [6.846, 1.509, 13.941], [3.745, 2.438, 9.342], [9.054, 10.316, 6.434], [9.353, 0.289, 5.795], [0.933, 2.985, 13.876], [7.348, 5.265, 12.962], [9.202, 13.414, 2.108], [7.011, 0.059, 2.525], [7.555, 2.337, 1.861]], "Sb": [[5.729, 13.493, 0.371], [0.066, 1.804, 10.44], [6.728, 14.237, 5.178], [7.672, 7.13, 0.473], [13.831, 12.45, 6.129], [3.596, 12.759, 4.307], [8.78, 0.847, 12.191], [3.938, 9.925, 9.485], [12.748, 5.764, 8.888], [1.873, 10.619, 12.863], [8.266, 8.627, 10.651], [8.054, 5.803, 10.344], [3.141, 7.97, 7.511], [9.593, 8.563, 13.265], [9.912, 12.739, 7.599], [12.328, 0.13, 9.235], [2.051, 12.505, 1.857], [11.758, 9.455, 7.958], [5.418, 7.979, 11.073], [5.494, 4.03, 2.242], [4.608, 1.111, 11.458], [0.026, 9.765, 3.424], [10.877, 0.485, 3.637], [5.554, 13.214, 7.921], [5.142, 6.272, 8.661], [8.587, 4.221, 5.083], [1.642, 1.404, 8.086], [5.222, 3.739, 13.688], [9.911, 2.586, 7.046], [7.985, 2.215, 9.158], [3.551, 13.15, 10.141], [12.95, 14.103, 13.578], [7.999, 9.505, 3.002], [9.979, 3.132, 2.767], [9.885, 10.949, 1.308], [3.067, 1.206, 4.888], [4.81, 9.289, 5.557], [0.908, 13.762, 11.807]], "Se": [[10.03, 0.204, 0.069], [8.201, 10.957, 13.651], [11.708, 9.959, 4.137], [7.983, 11.537, 4.627], [11.623, 3.687, 10.045], [2.841, 4.689, 5.664], [11.599, 6.423, 12.881], [5.906, 7.085, 4.751], [5.754, 10.223, 1.984], [2.903, 8.515, 3.653], [7.706, 12.975, 11.214], [13.233, 9.504, 13.621], [11.855, 6.752, 1.954], [10.582, 6.972, 7.797], [9.294, 3.752, 13.319], [4.263, 11.622, 12.254], [11.666, 9.432, 10.516], [13.317, 4.569, 6.649], [14.135, 13.555, 2.552], [1.371, 5.427, 9.277], [13.443, 0.707, 6.064], [1.05, 5.305, 12.95], [13.942, 3.091, 3.334], [6.971, 9.392, 7.576], [2.086, 12.02, 6.291], [11.525, 13.443, 11.456], [2.966, 8.416, 14.119], [13.798, 12.339, 8.716], [5.855, 2.383, 5.654], [2.24, 5.655, 2.249], [1.57, 9.517, 10.524], [14.18, 8.561, 7.341], [12.964, 2.393, 13.734]]}}, "notes_on_the_results": {"why_null": "Values of youngs_modulus_gpa, bulk_modulus_gpa and shear_modulus_gpa that aren't known to be sound are left out."}, "run_times": ["melt and quench on a learned NEP in LAMMPS, and an anneal on PET-MAD-S 1.6, 6 runs (100 atoms): 700 to 1,375 s each on 4 vCPUs (AMD EPYC, Intel Xeon).", "r²SCAN+rVV10 relaxation in our DFT code, 6 runs (100 atoms): 64 to 218 s each on 8 vCPUs (AMD EPYC).", "r²SCAN optical spectrum and HSE06 levels in our DFT code, 6 runs (100 atoms): 104 to 382 s each on 16 vCPUs (AMD EPYC, Intel Xeon)."]}